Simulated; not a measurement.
{"step": "cyclo[C(CH2CH3)CHCH(O)CHCHCH]* → cyclo[C(CHCH3)CHCH(O)CHCHCH]* + H*", "face": "Mo(111)", "about": "Part of a network of reactions for the thermal atomic layer deposition of Mo on itself. The slab was cut from the crystal at rev-vdW-DF2's lattice (a = 3.149 Å), and is 9.7 Å thick, with its lowest 50% of atoms held. In rev-vdW-DF2 its surface energy is 8% above that of the lowest face that was tried, (110). In rev-vdW-DF2's tests of this slab with Cl, CO and an adatom, a finer k-mesh than the energies' moved an energy of adsorption by up to 0.03 eV (1.5%), a wider cell (where the site was the same) by 0.010 eV (0.6%), and more held layers by 0.06 eV (3.7%), where the percentages are of those energies' mean size.", "method": "Plane-wave PAW DFT in our DFT code. rev-vdW-DF2 made the structures and vibrations, from starts that learned potentials proposed, and r²SCAN+rVV10, optB88-vdW and RPBE are single points on those structures. optB88-vdW is close kin to rev-vdW-DF2, so their agreement shows little, and RPBE has no dispersion, so it binds large fragments too weakly. A star marks what is adsorbed. Each fragment is alone in its cell on a clean face, where a film that grows is crowded and rough. Energies are electronic, with no zero-point energy unless they say so. The slab is Mo84, with its lowest 42 atoms held, in a cell of 1.20 nm² by 27.5 Å, with a dipole correction. Its k-mesh is 2×2 shifted for structures and 3×3 shifted for energies, which are extrapolated from a Gaussian smearing of 0.2 eV. Each energy had a search for lower electronic states. rev-vdW-DF2's also tested for a magnet, and the other methods have spin only where it found one. Wavenumbers are with the slab held still, so by the reduced mass the stretch of a bond to one of its atoms is too low, by up to about half where that atom is much the lighter. Reactants and products are each at their lowest found, and apart, from runs that aren't among those timed here. Atoms count as bonded within 1.22 times the sum of their covalent radii plus 0.1 Å, and hollows of different stacking aren't told apart.", "search": "The learned potential PET-MAD began 18 scans and 40 guesses with the bonds half made, and refined the lowest, which it also tried at 24 other places. Another learned potential climbed from 32 copies of the lowest tops. DFT tried 2 of the lowest paths, and a lower one may exist. Moves between sites and conformers are taken to be faster than the step. One calculator jumped between all these structures, which is the likely cause of any warning on its trajectory's energy.", "known_errors": ["Against 15 barriers of small molecules on Ru, Rh, Ir and NiAl, derived from measurements (three are those of functionals that match molecular beams, one of them RPBE), the mean absolute error was 0.41 eV (46% of the mean size) in rev-vdW-DF2, 0.50 (55%) in r²SCAN+rVV10, 0.35 (39%) in optB88-vdW and 0.16 (18%) in RPBE. On average rev-vdW-DF2 put the 7 from the gas 0.56 eV (77%) too low, the 5 splittings on the surface 0.29 eV (31%) too low and the 3 recombinations 0.28 eV (22%) too high. In rev-vdW-DF2, 29 differences between them of over 0.2 eV (0.87 on average) were 58% off, and 86% had the right sign. So rev-vdW-DF2 missed our pass mark (0.2 eV and 25%, with differences under 50% off and 85% right in sign). RPBE met it. Trends between faces are barely tested. No measured case had a halogen, a precursor or a large ligand, or was on Mo or a silicide.", "A random 162 steps were searched again on PET-MAD alone, about three times as hard and from another seed. In rev-vdW-DF2 its top was over 0.1 eV lower (about 14% of a typical barrier) in 24, and that much higher in 11. Only 10 of the lower ones were converged saddles that lead to the products, and those were at most 0.5 eV lower.", "As a test of the program alone, VASP made r²SCAN+rVV10 single points on the same structures for 1099 steps of smaller fragments without spin. Its barriers differed from our DFT code's by a mean 0.004 eV (0.6% of their mean size), and by at most 0.03."], "outcome": "The top is a saddle that was converged on DFT's forces, with a negative curvature along its mode. DFT relaxations from its two sides gave the structures before and after it. Those could stop at 0.05 eV/Å, so either may be a shelf and no true minimum.", "top_above_the_reactants_eV": {"rev-vdW-DF2": 0.19, "r²SCAN+rVV10": 0.26, "optB88-vdW": 0.19, "RPBE": 0.24, "range": "0.07 eV, 32% of their mean size (0.07 eV without RPBE)"}, "reaction_energy_eV": {"rev-vdW-DF2": -0.45, "r²SCAN+rVV10": -0.46, "optB88-vdW": -0.47, "RPBE": -0.24, "range": "0.23 eV, 57% of their mean size (0.02 eV without RPBE)", "signs": "agree"}, "rates": {"about": "By transition-state theory, at kT/h over the highest in free energy of the top and the two sides, with no tunnelling, diffusion or count of equivalent paths. Where two fragments meet, a constant is per site, and is to be multiplied by both coverages. The adsorbate's atoms vibrate harmonically on a rigid slab, with imaginary modes and those under 50 cm⁻¹ raised to that, which understates the entropy of what is loosely bound.", "°C": [200, 300, 400], "forward": {"rev-vdW-DF2_zero_point_change_to_the_top_eV": -0.11, "rev-vdW-DF2_prefactor_over_the_top_at_300_°C_per_s": "3.6e+12", "log10_rate_constant_per_s": {"rev-vdW-DF2": [11.6, 11.8, 12.0], "r²SCAN+rVV10": [10.9, 11.2, 11.5], "optB88-vdW": [11.6, 11.8, 12.0], "RPBE": [11.1, 11.4, 11.6], "range": [0.7, 0.6, 0.5], "range_without_RPBE": [0.7, 0.6, 0.5]}}, "backward": {"rev-vdW-DF2_zero_point_change_to_the_top_eV": -0.02, "rev-vdW-DF2_prefactor_over_the_top_at_300_°C_per_s": "1.3e+13", "log10_rate_constant_per_s": {"rev-vdW-DF2": [6.4, 7.6, 8.5], "r²SCAN+rVV10": [5.5, 6.9, 7.9], "optB88-vdW": [6.2, 7.5, 8.4], "RPBE": [8.1, 9.0, 9.7], "range": [2.6, 2.1, 1.8], "range_without_RPBE": [0.9, 0.7, 0.6]}}}, "in_rev-vdW-DF2": {"apart": {"cyclo[C(CH2CH3)CHCH(O)CHCHCH]*": "C to 2 Mo (×3); C to 1 Mo (×2); O to 2 Mo", "cyclo[C(CHCH3)CHCH(O)CHCHCH]*": "C to 1 Mo (×6); C to 2 Mo; O to 2 Mo", "H*": "H to 2 Mo"}, "along_the_path": {"before": {"eV_against_the_top_on_the_structures_mesh": -0.23, "parting_C5–H7_Å": 1.17, "bonded": "C to 1 Mo (×4); H to 1 Mo; C to 2 Mo (×2); O to 2 Mo"}, "top": {"eV_against_the_top_on_the_structures_mesh": 0.0, "parting_C5–H7_Å": 1.59, "bonded": "C to 1 Mo (×4); H to 2 Mo; C to 2 Mo (×2); O to 2 Mo"}, "after": {"eV_against_the_top_on_the_structures_mesh": -0.3, "parting_C5–H7_Å": 2.55, "bonded": "C to 1 Mo (×4); H to 3 Mo; C to 2 Mo (×2); O to 2 Mo"}}, "at_the_top": {"bonds_to_the_slab_Å": {"C5–Mo(s)": [2.38], "H7–Mo(s)": [1.85, 2.14], "C8–Mo(s)": [2.15], "C9–Mo(s)": [2.44, 2.52], "C11–Mo(s)": [2.39, 2.54], "C13–Mo(s)": [2.17], "O17–Mo(s)": [2.05, 2.18], "C18–Mo(s)": [2.52]}, "own_bonds_Å": {"C1–C5": 1.51, "C5–C8": 1.46, "C8–C9": 1.46, "C9–C11": 1.47, "C11–C13": 1.45, "C13–C15": 1.5, "C15–O17": 1.46, "C8–C18": 1.44, "C15–C18": 1.53}, "bader_charge_e": -1.79, "bader_charges_e": {"C1": 0.04, "C5": -0.1, "C8": -0.14, "C9": -0.22, "C11": -0.23, "C13": -0.23, "C15": 0.47, "O17": -1.08, "C18": -0.19}, "work_function_eV": {"clean": 4.27, "with_it": 3.72}, "d_band_centre_of_the_bonded_atoms_when_clean_eV": -0.15, "largest_move_of_a_slab_atom_Å": 0.23, "wavenumbers_cm-1": "781i 74 128 142 174 194 224 235 256 317 327 350 407 437 439 511 521 582 604 674 694 736 785 807 818 836 876 923 947 968 1002 1060 1070 1093 1138 1178 1220 1256 1264 1305 1331 1349 1357 1367 1400 1421 1432 1510 2842 2924 2953 2980 2988 3002 3010 3019 3022", "structure_Å": "C1 0.00 0.00 3.06; H2 0.11 0.16 4.14; H3 1.00 -0.04 2.60; H4 -0.46 -0.99 2.90; C5 -0.85 1.09 2.45; H6 -1.89 1.08 2.81; H7 -1.34 0.39 1.11; C8 -0.34 2.44 2.24; C9 -1.31 3.44 1.82; H10 -2.35 3.25 2.13; C11 -0.90 4.85 1.80; H12 -1.66 5.55 2.17; C13 0.49 5.20 2.01; H14 0.66 6.08 2.65; C15 1.54 4.13 2.12; H16 1.97 4.16 3.15; O17 2.69 4.47 1.28; C18 1.04 2.70 1.94; H19 1.75 1.95 2.32; Mo(s) -0.55 1.79 0.20; Mo(s) -2.33 -0.19 -0.70; Mo(s) -1.44 4.17 -0.59; Mo(s) 0.14 6.15 0.08; Mo(s) 2.71 5.59 -0.59; Mo(s) 3.59 3.12 0.02"}}, "run_times": ["a search for a fragment's poses with the learned potential PET-MAD (103 atoms): 858 s on 16 vCPUs (AMD EPYC).", "a search for a step's saddles with the learned potential PET-MAD (103 atoms): 2,160 s on 16 vCPUs (Intel Xeon).", "rev-vdW-DF2 search for a saddle and its ends in our DFT code, with the learned potential PET-MAD choosing the steps (103 atoms): 918 s on 16 vCPUs (AMD EPYC).", "rev-vdW-DF2 relaxation of a slab in our DFT code (84 atoms): 71 s on 16 vCPUs (Intel Xeon).", "rev-vdW-DF2 single point on a slab in our DFT code, with a search for lower electronic states, 3 runs (84 to 103 atoms): 73 to 1,170 s each on 16 vCPUs (AMD EPYC, Intel Xeon).", "r²SCAN+rVV10 single point on a slab in our DFT code, with a search for lower electronic states, 2 runs (84 to 103 atoms): 220 to 266 s each on 16 vCPUs (AMD EPYC).", "optB88-vdW single point on a slab in our DFT code, with a search for lower electronic states, 2 runs (84 to 103 atoms): 70 to 155 s each on 16 vCPUs (AMD EPYC).", "RPBE single point on a slab in our DFT code, with a search for lower electronic states, 2 runs (84 to 103 atoms): 80 to 263 s each on 16 vCPUs (AMD EPYC, Intel Xeon).", "searches for saddles and their ends with a learned potential, and not DFT (103 atoms): 20 s on one shared H100.", "rev-vdW-DF2 force constants of an adsorbate by finite differences in our DFT code, 4 runs (103 atoms): 590 to 4,259 s each on 16 vCPUs (AMD EPYC, Intel Xeon)."]}